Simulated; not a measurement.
{"formula": "ZnSeO3", "space_group": "Pnma", "property": "point defect", "of": {"defect": "O vacancy", "site": ["O", "8d", 0.1878, 0.0777, 0.3679]}, "method": {"name": "HSE06 supercell at one k-point, with the atoms held where r²SCAN left them after a search in PBEsol, and corrected for its size", "program": "VASP 6.6.1, with our DFT code for the band gap and the permittivities, and pydefect 0.10.1 for the correction", "known_error": "Seven anion vacancies' levels were 0.5 eV from measured ones on average."}, "notes": ["The remaining notes are on the crystal's structure and ground state.", "A real form can lie above another if it is made at high pressure or temperature. DFT can also misrank two forms, as r²SCAN puts rutile above anatase, and hcp Co above bcc.", "The gap in r²SCAN is typically 20 to 30% too narrow, by our tests."], "caution": "Some of these results are doubtful; see the notes after them.", "values": {"host_band_gap_eV": 5.18, "stable_charges": [2, 1, 0, -2], "further_charges_may_be_stable": true, "transition_levels": [{"charges": "+2/+1", "above_valence_band_eV": 1.74, "below_conduction_band_eV": 3.44}, {"charges": "+1/0", "above_valence_band_eV": 2.03, "below_conduction_band_eV": 3.14}, {"charges": "0/-2", "above_valence_band_eV": 3.45, "below_conduction_band_eV": 1.73}]}, "structure": {"cell": {"a": 5.929, "b": 7.661, "c": 5.046}, "sites": [["Zn", "4a", 0, 0, 0], ["Se", "4c", 0.0271, 0.25, 0.484], ["O", "4c", 0.0743, 0.25, 0.8203], ["O", "8d", 0.1878, 0.0777, 0.3679]], "relaxed_in": "r²SCAN", "starting_structure": "a calculated one from the Materials Project"}, "ground_state": {"method": "r²SCAN", "program": "our DFT code", "energy_above_hull_meV_per_atom": 44, "magnetic_order": "none"}, "notes_on_the_results": {"notes": ["Charges from +2 to −4 were calculated, in a supercell of 80 atoms whose images lie 10.1 Å apart. There, at one mean-value k-point, away from Γ, VASP relaxed 21 defect structures with PBEsol, and then, with r²SCAN, the best at each charge that the defect held. A relaxation stops, often at its first step in the second functional, once it is predicted to gain under 4 meV more in the first or 8 meV in the second, and that gain is counted. One that runs out of steps may have up to 50 meV left. The size correction (after Kumagai and Oba) uses a static permittivity of 10 to 21 by axis. Of two sites it is on the one that is lowest at a charge of +2, by 0.95 eV in PBEsol. Its other charges were started only there, and on another site its levels may differ.", "VASP then ran HSE06 on seven of the defect's structures and on the perfect cell, with the atoms held. Those are the states that were stable in r²SCAN or might become so, and the hybrid hasn't tested any other charge. The valence-band top is the perfect cell's highest level, moved by r²SCAN's step from its k-point to the true top, and the gap of 5.2 eV is HSE06's by our DFT code.", "The study in r²SCAN has these doubts. A charge more negative than −2 would be unusual for this defect, and isn't counted. Whether a charge more negative than −2 is stable isn't known, since that turns on an energy that this method can't give. The hybrid ran only on its structures, so a level beside a charge of −4 isn't settled here either.", "As the Fermi level rises through the gap, the defect's charge seems to go from +2 to +1, then 0, then −2, then −4. (+2/+1) lies 1.74 eV above the valence-band top and 3.44 eV below the conduction-band bottom. (+1/0) lies 2.03 eV above the valence-band top and 3.14 eV below the conduction-band bottom. (0/−2) lies 3.45 eV above the valence-band top and 1.73 eV below the conduction-band bottom. It takes more than one electron at once (negative U), and there the charge −1 lies 0.55 eV higher. (−2/−4) isn't settled, and came out 3.54 eV above the valence-band top and 1.63 eV below the conduction-band bottom. It takes more than one electron at once (negative U), and there the charge −3 lies 0.68 eV higher.", "Counting from the valence-band top, the study from r²SCAN's energies, in the same gap, has (+2/+1) at 1.60 eV; (+1/0) at 2.02 eV; (0/−2) at 3.31 eV; (−2/−4) at 3.40 eV. Not all of that study's levels are settled.", "At a charge of +2, its nearest Se (at first 1.73 Å away) moves about 0.7 Å outwards, and its nearest Zn (at first 2.06 Å away) moves about 0.3 Å outwards. At a charge of +1, with one unpaired electron and 56% of the atoms' spin on one Se, its nearest Se (at first 1.73 Å away) moves about 0.1 Å inwards, and its nearest Zn (at first 2.06 Å away) moves about 0.25 Å outwards. At a charge of 0, its nearest Se (at first 1.73 Å away) moves about 0.45 Å inwards, and its nearest Zn (at first 2.06 Å away) moves by under 0.05 Å on average. At a charge of −2, one O atom nearby moves 1.0 Å away from the site, and then has 2 Zn at 1.91 Å and 1 Se at 2.05 Å. At a charge of −4, one Se atom nearby moves 1.3 Å, into the empty site, and then has 3 Zn at 2.35 to 2.87 Å and 1 Se at 2.77 Å.", "At a charge of +2, HSE06 leaves a force of 0.8 eV/Å, net of any in the perfect cell, on an atom, so that state might gain up to some tenths of an eV by relaxing.", "At a charge of −4 the defect has more electrons than its kind usually holds. The extra electrons may be trapped on the host's atoms beside it, and no run shows whether they would be lower if trapped far away.", "At a charge of −4 it has in effect become Se on O's site beside a vacancy of Se. No barrier to that change was calculated, so a plain vacancy may persist, with other levels. Only the nearest neighbours are listed, so longer bonds may be left out.", "HSE06 often makes so wide a gap too narrow, by a few tenths of an eV or, in the widest, by over 2 eV, so levels may lie further from one edge or both than is given, and one just inside the true gap may be missed.", "The remaining notes are on the crystal's structure and ground state.", "The crystal lies 44 meV per atom above another structure of this formula, a measured one (COD 9017370) in space group Pbca."]}, "run_times": {"this_property": ["Our DFT code, r²SCAN single point (20 atoms, 54 k-points): 9 s on 4 vCPUs (Intel Xeon 6975P-C).", "Our DFT code, HSE06 single point with band energies (20 atoms, 24 k-points, bands at 3 k-points): 77 s on 16 vCPUs (Intel Xeon).", "Our DFT code, r²SCAN single point with band energies (20 atoms, 96 k-points, bands at 4 k-points): 12 s on 4 vCPUs (Intel Xeon).", "Our DFT code, r²SCAN DFPT Γ-point phonons, permittivity and Born charges with their ground state (20 atoms, 54 k-points, further k-points of its own for the field's response): 56 s on 16 vCPUs (AMD EPYC).", "pydefect, finite-size charge corrections, 29 runs: 2 to 5 s each on 4 vCPUs, summing to 87 s.", "Its runs, timed or not, include those on the perfect crystal, and the semilocal search for the defect's structures."]}}